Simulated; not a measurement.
{"formula": "MnPdCuGa", "space_group": "F-43m", "property": "optical response and colour of a metal", "method": {"name": "r²SCAN", "program": "dft", "known_error": "In our tests on 21 metals, its reflectance near 633 nm missed the measured one by 4 percentage points in the median, but by 19 to 28 in copper, TiN and AuAl₂, and in an earlier test by 38 in VN."}, "notes": ["The spectrum is that of independent particles, without local fields or spin–orbit coupling. The free electrons' damping isn't calculated, but taken as 0.1 eV. The transitions between bands are smeared by 0.1 eV, and their lifetimes, which would smooth peaks and dips, are left out.", "A reflectance is a flat surface's at normal incidence, and the colour is that of its mirror reflection in daylight. They and ε are means over polarisations. The film is free-standing and has that mean ε, and the sunlight is AM1.5G. The sphere is far smaller than the wavelength, and a value for a range is a mean over photon energy. The dip is the lowest clear local minimum from 390 to 750 nm, and its place is only rough.", "r²SCAN puts the filled d bands of Cu too high, so any transitions from them begin too low, in a true metal by some tenths of an eV. These are the figures of the magnetic order that is given, and can change much with that order. The plasma energy and colour can be far off if the moments are false.", "The lowest plasmon is taken as the first energy at which ε₁ rises through zero with an ε₂ under 2, or under 5 if that zero is sharp. The strongest peak of energy loss can lie far higher. Over 8 eV ε₁ often grazes zero, so the plasmon can be many eV wide, and another zero could have counted. Its energy hasn't been tested against measurement.", "The remaining notes are on the crystal's structure and ground state.", "r²SCAN can give a metal moments that are too large, or that the real one lacks, and can choose the wrong order."], "structure": {"cell": {"a": 6.06}, "sites": [["Mn", "4a", 0, 0, 0], ["Pd", "4c", 0.25, 0.25, 0.25], ["Cu", "4d", 0.75, 0.75, 0.75], ["Ga", "4b", 0.5, 0.5, 0.5]], "relaxed_in": "r²SCAN", "starting_structure": "a calculated one from the Open Quantum Materials Database"}, "values": {"unscreened_plasma_energy_of_free_electrons_eV": 7.16, "lowest_plasmon_eV": 13.98, "interband_onset_eV": null, "reflectance_percent": {"450 nm": 30, "550 nm": 49, "633 nm": 67, "650 nm": 69}, "permittivity_at_633_nm": {"ε1": -8.5, "ε2": 8.0}, "dip_in_reflectance": {"wavelength_nm": 460, "reflectance_percent": 30}, "interband_ε2": {"0.5 eV": 32, "0.75 eV": 20, "1 eV": 7.2, "1.25 eV": 5.5, "1.5 eV": 14, "2 eV": 7.0, "3 eV": 9.2, "5 eV": 8.3}, "plasmonic_quality_−ε1/ε2_at_633_nm": 1.1, "colour_CIELAB": {"L*": 77, "a*": 8, "b*": 22, "C*": 24}, "sunlight_absorbed_by_an_opaque_piece_percent": 33, "daylight_through_a_10_nm_film_percent": 50, "absorption_of_a_small_sphere_in_water_um2_per_um3": {"400 to 700 nm": 27, "700 to 1350 nm": 5.1}, "mean_interband_ε2_from_800_to_2500_nm": 14}, "ground_state": {"method": "r²SCAN", "program": "dft", "energy_above_hull_meV_per_atom": 50, "magnetic_order": "ferromagnetic"}, "notes_on_the_results": {"notes": ["The mean ε₁ first rises through zero at 2.55 eV, but with an ε₂ of 6.2 that is too damped to count as a plasmon. The lowest zero that is sharp, or has little loss, is the plasmon at 13.98 eV.", "Up to 8 eV, the mean ε₂ of the transitions between bands has local peaks of 14 at 1.6 eV and 12 at 3.4 eV. It is already over 1 at 0.3 eV, the lowest energy that is looked at, so no onset is given. A clear window, in which it stays under 1 just above the plasmon, is looked for only where the plasmon lies under 5 eV.", "Between 0.5 and 5 eV, a small sphere of it in water absorbs with its most prominent peak at 2.30 eV, where its cross-section for each volume is 37 μm² per μm³ and ε is −2.7 + 6.6i. By 5 eV that cross-section has risen further, to 60. The sphere's plasmon needs ε₁ near −3.5 and a small ε₂."]}, "run_times": {"this_property": ["r²SCAN single point with independent-particle optics (4 atoms, 16×16×16 k-mesh, 64 bands, k·p interpolation between the k-points, spin-polarised): 2.1 min on 4 vCPUs (Intel Xeon)."]}}